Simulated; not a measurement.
{"formula": "RbHgCl2F", "space_group": "P2_1/m", "property": "electric field gradients and quadrupole couplings", "method": {"name": "r²SCAN+rVV10", "program": "dft", "known_error": "These runs use's own PAW data, which differ from the ground state's."}, "notes": ["The gradients are for atoms at rest. Vzz is the tensor's principal value of largest size. A coupling is the size of eQVzz/h, for the isotope's tabulated quadrupole moment Q (Stone, IAEA, INDC(NDS)-0833, 2021). A site's number counts its element's sites in the structure's order.", "Spin–orbit coupling is left out, which can move the gradients at and beside Hg. In our tests it moved some heavy elements' by next to nothing, and Bi's in Bi₂Se₃ by over half.", "We haven't compared a gradient at Hg with measurement, so the known error doesn't cover it.", "The remaining notes are on the crystal's structure and ground state.", "The gap of a halide in r²SCAN+rVV10 is typically 25 to 35% too narrow, by our tests."], "caution": "Some of these results are doubtful; see the notes after them.", "structure": {"cell": {"a": 7.023, "b": 4.565, "c": 7.913, "beta": 103.01}, "sites": [["Rb", "2e", 0.1206, 0.25, 0.3232], ["Hg", "2e", 0.3923, 0.25, 0.7916], ["Cl", "2e", 0.6179, 0.25, 0.396], ["Cl", "2e", 0.7224, 0.25, 0.9572], ["F", "2e", 0.0887, 0.25, 0.6909]], "relaxed_in": "r²SCAN+rVV10", "starting_structure": "a calculated one from the Alexandria database"}, "values": {"sites": {"Rb": {"Vzz_1e21_V_per_m2": -3.95, "asymmetry": 0.9, "isotope": "87Rb", "quadrupole_coupling_size_MHz": 12.8, "highest_NQR_line_MHz": 7.2}, "Hg": {"Vzz_1e21_V_per_m2": -35.8, "asymmetry": 0.74, "Vzz_axis": "towards a neighbouring F", "isotope": "201Hg", "quadrupole_coupling_size_MHz": 335, "highest_NQR_line_MHz": 182}, "Cl1": {"Vzz_1e21_V_per_m2": 7.94, "asymmetry": 0.89, "isotope": "35Cl", "quadrupole_coupling_size_MHz": 15.7, "highest_NQR_line_MHz": 8.82}, "Cl2": {"Vzz_1e21_V_per_m2": 17.8, "asymmetry": 0.09, "isotope": "35Cl", "quadrupole_coupling_size_MHz": 35.2, "highest_NQR_line_MHz": 17.6}, "F": {"Vzz_1e21_V_per_m2": 12.6, "asymmetry": 0.1}}}, "ground_state": {"method": "r²SCAN+rVV10", "program": "dft", "energy_above_hull_meV_per_atom": 15, "magnetic_order": "none"}, "notes_on_the_results": {"notes": ["Where the asymmetry is near 1, Vzz's sign and axis say little."]}, "run_times": {"this_property": ["r²SCAN+rVV10 single point with electric field gradients (10 atoms, 150 k-points): 33 s on 4 vCPUs (Intel Xeon)."]}}